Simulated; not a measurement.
{"material": "amorphous In₄₆Sn₂₉Si₂₅ oxide", "family": "amorphous oxide semiconductors", "design": {"base": "In", "second": "Sn", "second_percent": 29, "third": "Si", "third_percent": 25, "fourth": null, "fourth_percent": 0}, "nominal_atomic_percent": {"In": 16.61, "O": 63.9, "Si": 9.03, "Sn": 10.47}, "method": "One cell of this glass, which learned potentials quenched from the melt and DFT then relaxed. One cell's values scatter about the glass's. Springs kept the hot anions from pairing. So fast a quench leaves more disorder than a real glass has, and the composition may really crystallise or unmix. VASP then calculated the cells in r²SCAN+rVV10 at one k-point, without spin. A cell counts as relaxed if no force is over 0.15 eV/Å. A learned potential proposes how the ions follow a strain or a field, and directions in which it slides are pinned. That can leave one cell's modulus a fifth too high. The moduli are Voigt's averages, an upper bound. Neighbours are counted within 1.32 times the cation's usual distance to its three nearest anions, and their means are over the cations. The mean bond length averages each kind of bond's median. The formation energy is from the elements' crystals and molecules, whose runs had their own cutoff and k-meshes, with no correction. The electrons' responses are plain r²SCAN's. ε∞ is from our DFT code, by perturbation theory on a 3×3×3 mesh, with the cells as VASP had relaxed them. The ions' part of κ is VASP's, with Born charges from a finite field at one k-point. The spectrum is VASP's, of independent electrons on a 3×3×3 mesh, with the empty bands raised by HSE06's shift. Tauc's line is fitted where α is 30,000 to 200,000 per cm, and no gap is given where it ends well below the cells' lowest transitions. The index is at 633 nm, from our DFT code's ε∞, with that spectrum's dispersion.", "check_against_measurements": {"summary": "Against measurements on dense films and bulk glasses of oxides and oxynitrides, this method's mean error, and its root-mean-square error in a change, were: density 1% low and 5% (45 cases); Young's modulus 18% low and 21% (29 cases); index 1% high and 3% (34 cases); dielectric constant κ 3% low and 37% (76 cases); Tauc gap 13% low and 23% (31 cases, and 1 with no value). Over amorphous materials of all sorts, they were 1% high and 2% for 50 bond lengths, and 1% high and 13% for 53 coordination numbers. No formation energy or thermal conductivity was compared. Those cases had ε∞ from VASP's finite field at one k-point, so the index and κ with our DFT code's ε∞ haven't been compared with measurements.", "properties": {"density": {"bar": "met", "least_change_taken_as_resolved": "12%"}, "Young's modulus": {"bar": "missed, with an error in a change of 21% (23% among films), against a bar of 11% and 64% for predicting no change", "least_change_taken_as_resolved": "26%"}, "refractive index": {"bar": "missed, with an error in a change of 4.1% among films, against a bar of 3.5% and 19% for predicting no change", "least_change_taken_as_resolved": "7%"}, "dielectric constant κ": {"bar": "missed, with an error in a change of 37% (45% among films), against a bar of 15% and 90% for predicting no change", "least_change_taken_as_resolved": "57%"}, "mean bond length": {"bar": "missed, with an error in a change of 2.7% among films, against a bar of 2% and 22% for predicting no change", "least_change_taken_as_resolved": "4%"}, "mean coordination number": {"bar": "missed, with an error in a change of 13% (15% among films), against a bar of 10% and 69% for predicting no change", "least_change_taken_as_resolved": "17%"}}}, "atoms_in_the_cell": {"In": 16, "O": 62, "Si": 9, "Sn": 10}, "density_g_per_cm3": 5.69, "youngs_modulus_gpa": 117.193, "mean_coordination": 5.4, "mean_bond_length_angstrom": 2.035, "formation_energy_ev_per_atom": -2.093, "static_dielectric_constant": 12.124, "refractive_index": 1.964, "bulk_modulus_gpa": 103.707, "shear_modulus_gpa": 44.674, "electronic_dielectric_constant": 3.719, "hse06_gap_between_levels_at_gamma_ev": 2.787, "failures": [], "structure_from_the_learned_potential": {"cubic_cell_side_angstrom": 10.775, "positions_angstrom": {"In": [[7.518, 8.197, 1.549], [6.797, 5.036, 0.278], [4.952, 0.064, 5.564], [1.592, 10.065, 6.852], [7.053, 5.257, 3.881], [4.588, 7.622, 2.691], [9.149, 8.362, 6.885], [9.721, 0.966, 7.176], [9.205, 1.919, 0.803], [1.809, 2.017, 5.409], [4.55, 4.055, 6.526], [2.229, 8.433, 0.037], [5.362, 7.69, 5.882], [2.088, 9.283, 3.758], [5.564, 10.613, 0.656], [10.129, 6.532, 3.411]], "O": [[9.269, 0.878, 9.649], [8.556, 9.868, 3.263], [7.048, 0.876, 4.464], [6.946, 4.18, 2.09], [9.078, 10.163, 5.747], [2.759, 0.167, 2.129], [2.637, 8.295, 8.478], [2.855, 1.614, 10.21], [9.241, 9.343, 0.938], [9.294, 6.31, 8.429], [5.632, 1.268, 9.864], [2.924, 3.815, 5.178], [5.842, 3.473, 8.519], [4.987, 1.502, 2.096], [8.421, 8.988, 8.734], [4.77, 4.162, 0.206], [0.102, 8.659, 2.952], [8.48, 6.586, 0.176], [6.32, 3.247, 4.297], [0.94, 1.422, 7.183], [4.303, 6.185, 6.929], [8.973, 2.543, 2.849], [0.509, 5.006, 2.121], [5.205, 6.417, 1.03], [1.051, 10.202, 10.543], [2.705, 8.211, 2.049], [6.462, 5.992, 9.187], [0.036, 7.755, 10.103], [10.115, 7.069, 5.638], [1.686, 8.26, 5.727], [8.029, 3.327, 10.482], [3.182, 6.53, 10.308], [3.942, 9.684, 10.158], [1.251, 6.088, 4.397], [1.31, 0.034, 4.906], [2.529, 2.651, 2.471], [5.264, 1.973, 6.465], [2.365, 4.419, 0.344], [6.641, 4.671, 6.142], [5.245, 8.732, 7.938], [10.617, 9.724, 7.871], [6.573, 8.919, 10.626], [9.142, 4.755, 4.288], [8.356, 3.405, 7.694], [3.661, 1.247, 4.412], [7.632, 1.007, 7.401], [5.47, 6.525, 4.202], [5.835, 9.256, 2.29], [4.067, 9.052, 4.712], [9.157, 2.34, 5.433], [8.162, 6.931, 3.024], [3.233, 4.092, 8.279], [6.633, 9.381, 5.361], [0.517, 3.196, 4.192], [0.358, 2.766, 0.585], [10.676, 5.139, 10.327], [3.396, 5.495, 2.382], [10.627, 0.491, 1.97], [1.29, 6.024, 7.192], [3.56, 10.529, 7.428], [7.276, 7.235, 7.0], [7.411, 0.948, 1.303]], "Si": [[0.803, 4.367, 0.633], [9.798, 6.457, 9.981], [3.55, 1.439, 2.832], [0.957, 6.831, 5.845], [3.884, 9.394, 8.566], [7.845, 10.234, 4.69], [3.783, 5.391, 0.754], [9.926, 9.836, 2.351], [9.667, 3.222, 4.151]], "Sn": [[6.837, 2.232, 2.695], [7.678, 5.277, 7.731], [7.311, 2.116, 9.074], [4.225, 2.837, 9.592], [9.978, 9.699, 9.831], [1.556, 1.113, 0.798], [2.072, 4.457, 3.45], [6.763, 7.951, 8.976], [2.902, 6.138, 8.327], [7.171, 2.525, 6.009]]}}, "structure_relaxed_by_dft": {"cubic_cell_side_angstrom": 10.76, "positions_angstrom": {"In": [[7.492, 8.192, 1.557], [6.797, 5.031, 0.276], [4.943, 0.065, 5.578], [1.591, 10.04, 6.839], [7.034, 5.251, 3.873], [4.57, 7.61, 2.693], [9.124, 8.367, 6.858], [9.717, 0.986, 7.176], [9.195, 1.914, 0.803], [1.814, 2.006, 5.396], [4.54, 4.058, 6.506], [2.216, 8.421, 0.038], [5.355, 7.682, 5.877], [2.082, 9.267, 3.749], [5.546, 10.599, 0.657], [10.109, 6.522, 3.412]], "O": [[9.264, 0.879, 9.632], [8.533, 9.845, 3.249], [7.03, 0.875, 4.449], [6.94, 4.17, 2.083], [9.076, 10.166, 5.729], [2.765, 0.16, 2.127], [2.629, 8.295, 8.467], [2.864, 1.608, 10.205], [9.229, 9.32, 0.93], [9.275, 6.3, 8.414], [5.625, 1.263, 9.844], [2.932, 3.806, 5.158], [5.853, 3.48, 8.51], [4.983, 1.511, 2.087], [8.406, 8.981, 8.721], [4.772, 4.157, 0.202], [0.091, 8.634, 2.956], [8.474, 6.577, 0.177], [6.293, 3.242, 4.293], [0.956, 1.416, 7.176], [4.281, 6.183, 6.913], [8.959, 2.531, 2.849], [0.503, 5.002, 2.11], [5.212, 6.412, 1.034], [1.051, 10.197, 10.527], [2.682, 8.186, 2.047], [6.447, 5.983, 9.172], [0.048, 7.742, 10.084], [10.094, 7.066, 5.623], [1.693, 8.241, 5.718], [8.023, 3.322, 10.47], [3.193, 6.525, 10.293], [3.933, 9.672, 10.157], [1.249, 6.064, 4.402], [1.296, 0.031, 4.887], [2.52, 2.642, 2.463], [5.249, 1.977, 6.47], [2.367, 4.415, 0.34], [6.636, 4.671, 6.125], [5.24, 8.723, 7.935], [10.601, 9.711, 7.855], [6.56, 8.91, 10.613], [9.131, 4.748, 4.288], [8.362, 3.4, 7.685], [3.664, 1.239, 4.411], [7.617, 1.002, 7.388], [5.45, 6.51, 4.202], [5.809, 9.255, 2.299], [4.062, 9.045, 4.715], [9.143, 2.332, 5.43], [8.14, 6.922, 3.025], [3.228, 4.086, 8.268], [6.634, 9.365, 5.369], [0.523, 3.179, 4.182], [0.361, 2.758, 0.573], [10.665, 5.124, 10.295], [3.397, 5.486, 2.382], [10.619, 0.484, 1.971], [1.263, 6.027, 7.209], [3.56, 10.527, 7.419], [7.266, 7.221, 6.981], [7.403, 0.936, 1.298]], "Si": [[0.802, 4.358, 0.621], [9.791, 6.446, 9.963], [3.55, 1.435, 2.829], [0.95, 6.817, 5.843], [3.88, 9.392, 8.561], [7.834, 10.223, 4.678], [3.784, 5.386, 0.751], [9.909, 9.815, 2.345], [9.658, 3.214, 4.15]], "Sn": [[6.825, 2.228, 2.689], [7.665, 5.264, 7.72], [7.306, 2.11, 9.063], [4.225, 2.835, 9.572], [9.967, 9.687, 9.81], [1.56, 1.112, 0.801], [2.07, 4.449, 3.442], [6.759, 7.94, 8.965], [2.89, 6.127, 8.319], [7.157, 2.52, 5.999]]}}, "run_times": ["r²SCAN response to a field in our DFT code, 4 runs (97 to 102 atoms): 25 to 30 s each on one H100."]}